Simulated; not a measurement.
{"material": "amorphous Si₆₇La₁₉Al₁₄ oxide", "nominal_atomic_percent": {"Al": 4.94, "La": 6.7, "O": 64.73, "Si": 23.63}, "how_its_cells_were_made": "The learned potential PET-MAD-S 1.6 cooled 6 melts of about 102 atoms (starting temperature 3900 to 4100 K) at 86 to 91 K/ps, with its pressure corrected to DFT's, to 45% of their starting temperature, and then to 300 K in a few ps. VASP, in r²SCAN+rVV10 without spin, then relaxed each glass's atoms and volume at 0 K. Springs kept the hot anions from pairing. So fast a quench leaves more disorder than a real glass has, and the composition may really crystallise or unmix.", "cell": "Number 1 of 6. One cell's values scatter about the glass's.", "atoms_in_the_cell": {"Al": 5, "La": 7, "O": 66, "Si": 24}, "structure": {"method": "A learned potential's quench, last relaxed in r²SCAN+rVV10 by our DFT code.", "cubic_cell_side_angstrom": 11.538, "positions_angstrom": {"Al": [[3.04, 9.63, 1.08], [9.88, 0.98, 6.03], [0.86, 7.65, 5.9], [8.42, 9.53, 10.69], [5.13, 3.62, 6.33]], "La": [[0.28, 9.79, 3.04], [7.97, 11.14, 2.44], [0.47, 3.74, 10.85], [0.96, 3.68, 7.36], [5.94, 10.05, 5.57], [11.31, 9.92, 8.52], [9.07, 3.91, 8.74]], "O": [[8.03, 9.81, 0.78], [10.12, 10.35, 10.54], [1.55, 8.84, 6.96], [6.44, 7.47, 5.96], [2.9, 2.06, 2.98], [11.18, 5.35, 4.45], [4.48, 3.0, 4.83], [2.17, 2.15, 0.56], [8.98, 3.95, 4.27], [10.99, 8.48, 5.29], [2.72, 0.38, 10.33], [10.57, 11.08, 1.59], [8.6, 7.93, 10.1], [3.25, 6.55, 2.52], [3.62, 7.36, 10.1], [2.46, 1.6, 5.6], [0.94, 11.17, 4.59], [4.29, 7.32, 7.49], [6.74, 3.13, 6.79], [0.23, 0.78, 11.14], [3.13, 9.12, 2.76], [7.16, 2.91, 0.11], [4.68, 5.21, 9.09], [4.81, 2.9, 10.23], [4.98, 5.29, 5.97], [1.08, 4.95, 2.24], [11.29, 2.81, 8.96], [6.96, 0.46, 6.15], [0.89, 6.28, 7.07], [10.66, 7.91, 8.04], [4.0, 3.17, 7.61], [6.14, 0.65, 11.03], [6.89, 1.38, 8.69], [9.42, 1.32, 4.36], [1.98, 11.06, 1.24], [11.17, 3.01, 3.2], [1.66, 7.62, 4.33], [6.26, 10.39, 3.53], [2.37, 3.88, 9.44], [2.79, 9.83, 8.89], [4.84, 2.06, 1.17], [7.54, 10.46, 9.49], [8.14, 6.63, 7.8], [6.14, 7.39, 9.35], [8.94, 1.81, 7.22], [11.13, 5.36, 9.17], [1.05, 7.46, 9.61], [8.46, 8.81, 6.14], [5.0, 11.1, 9.03], [10.1, 10.78, 6.46], [8.79, 2.43, 2.12], [10.18, 4.38, 6.65], [3.79, 10.25, 6.28], [1.91, 8.49, 0.34], [4.13, 9.96, 11.31], [1.84, 3.86, 4.56], [9.73, 3.58, 11.34], [4.23, 7.62, 4.79], [11.53, 1.6, 6.19], [7.82, 5.33, 9.93], [2.01, 5.94, 0.11], [9.11, 1.05, 11.52], [9.52, 10.01, 3.95], [3.45, 4.22, 1.45], [1.54, 11.33, 7.23], [8.82, 6.32, 5.32]], "Si": [[7.31, 1.65, 7.12], [3.4, 2.61, 1.56], [7.68, 6.82, 9.41], [9.59, 2.66, 3.51], [0.11, 6.71, 8.48], [4.93, 6.84, 6.06], [9.76, 9.51, 5.44], [3.1, 7.75, 3.62], [2.16, 7.35, 10.78], [9.76, 5.0, 5.24], [1.78, 0.62, 0.08], [10.37, 0.01, 0.09], [4.68, 6.81, 9.01], [8.71, 2.57, 0.48], [3.96, 3.76, 9.11], [3.73, 10.67, 9.94], [8.01, 7.26, 6.34], [2.6, 10.02, 7.26], [1.22, 0.59, 5.83], [6.46, 0.07, 9.54], [0.55, 4.29, 3.63], [2.49, 5.49, 1.61], [5.74, 2.19, 11.34], [3.0, 2.63, 4.49]]}}, "density": {"method": "The volume that VASP's r²SCAN+rVV10 gave after the learned potential's quench.", "known_error": "It was 4% from the measured density (root mean square) in 45 oxide glasses and dense films.", "g_per_cm3": 3.07}, "thermal_conductivity": {"method": "Calculated by the harmonic theory of Allen and Feldman, in r²SCAN+rVV10 without spin, by our plane-wave PAW DFT code. That relaxed the cell's atoms again at its volume, to 0.003 eV/Å, and found its force constants by perturbation theory, at 500 eV and Γ. They were interpolated to 4×4×4 wavevectors, with the long-ranged forces of the Born charges. A mode's diffusivity sums its couplings to the others by the heat flux, and we gave that sum's delta function a Gaussian's standard deviation of 1.4 meV, which is four spacings of the lower half of the modes. The modes have Bose–Einstein statistics, and the structure is frozen at every temperature. Anharmonicity, the long free paths of sound waves, any electrons' heat and a film's interfaces are left out.", "known_error": "It usually reads low, and it failed its check on films. For about 55 bulk oxide glasses at room temperature, it gave a median 0.8 of the measured value, and 0.65 to 1.1 for eight in ten. About a quarter of those were measured as diffusivities, which we multiplied by our own heat capacities. For 19 oxide and nitride films the median was 0.8 too, but that range was 0.5 to 1.6, and it predicted the changes between one laboratory's films no better than assuming none. In–Zn and In–Ga–Zn oxides read 0.45 to 0.75, and no oxide of Hf or Zr could be checked. Other temperatures are nearly unchecked, and the cold values can be much lower still, as Si₃N₄'s was at 100 K.", "at_300_k_w_per_m_k": 0.742, "along_x_y_and_z_at_300_k_w_per_m_k": [0.788, 0.663, 0.775], "by_temperature_w_per_m_k": {"100 K": 0.369, "150 K": 0.511, "200 K": 0.613, "250 K": 0.686, "300 K": 0.742, "400 K": 0.818, "500 K": 0.865, "600 K": 0.896}}, "dielectric_response": {"method": "Perturbation theory in r²SCAN+rVV10 by our DFT code, on a shifted 2×2×2 mesh, with the ions' part from the harmonic modes at Γ. One soft mode can dominate that part in a cell.", "known_error": "These weren't themselves checked against measurements. In 356 oxide cells both constants were a median 2% above those of a method in VASP, whose static constant erred by about 25% against measured oxides. That one was 1.6 to 1.8 times too high for five of nine films with much La or Zr, and only 0.4 to 0.6 of the four highest measured constants, those of Nb₂O₅, SrTa₂O₆, LaLuO₃ and a bismuth borate.", "electronic_dielectric_constant": 2.51, "static_dielectric_constant": 6.65, "mean_born_charges_e": {"Al": 2.72, "La": 3.71, "O": -1.77, "Si": 3.22}}, "run_times": ["r²SCAN+rVV10 relaxation, perturbation theory with a field and Allen–Feldman sums in our DFT code (102 atoms): 476 s on 16 vCPUs (AMD EPYC)."]}